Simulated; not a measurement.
{"formula": "Ca2Pd3AuSb4", "space_group": "P-4m2", "property": "plasma frequency and Fermi velocity", "method": {"name": "r²SCAN", "program": "The DFT code and BoltzTraP2 26.3.1", "known_error": "In our tests on 28 metals, its plasma frequencies missed the measured ones by 13% in the median and were mostly too high, most of all in the magnets Fe and FeSn, at 1.7 and 2.6 times the measured."}, "notes": ["BoltzTraP2 interpolated the bands from 1470 irreducible k-points. The sums over the Fermi surface are at 300 K, without spin–orbit coupling. The plasma frequency is Drude's, unscreened. All electrons are taken to have one mean free path λ, which isn't calculated. Correlations that make electrons heavier are left out."], "structure": {"cell": {"a": 4.565, "c": 11.078}, "sites": [["Ca", "2g", 0, 0.5, 0.2365], ["Pd", "1a", 0, 0, 0], ["Pd", "2g", 0, 0.5, 0.6296], ["Au", "1b", 0.5, 0.5, 0], ["Sb", "1c", 0.5, 0.5, 0.5], ["Sb", "1d", 0, 0, 0.5], ["Sb", "2g", 0, 0.5, 0.863]], "relaxed_in": "r²SCAN", "starting_structure": "a calculated one from the Alexandria database"}, "values": {"plasma_frequency_eV": 3.99, "rms_fermi_velocity_1e5_m_per_s": 6.7, "resistivity_times_mean_free_path_1e-16_ohm_m2": 21.7, "lowest_plasma_frequency_eV": 3.46, "highest_plasma_frequency_eV": 4.23, "resistivity_times_mean_free_path_along_best_axis_1e-16_ohm_m2": 19.0, "resistivity_times_mean_free_path_along_worst_axis_1e-16_ohm_m2": 30.2}, "ground_state": {"method": "r²SCAN", "program": "dft", "energy_above_hull_meV_per_atom": 67, "magnetic_order": "none"}, "notes_on_the_results": {"notes": ["The plasma frequency is 4.23 eV in the ab plane and 3.46 along c, with a root mean square of 3.99. On their own k-mesh, these sums have 0.31 states per eV and atom at the Fermi level.", "The resistivity times λ is 19.0 × 10⁻¹⁶ Ω m² in the ab plane and 30.2 along c, with a harmonic mean of 21.7."]}, "run_times": {"this_property": ["r²SCAN single point with band energies (10 atoms, 196 k-points, bands at 40 k-points): 31 s on 4 vCPUs (AMD EPYC).", "r²SCAN single point with band energies, 9 runs (10 atoms, 196 k-points): from 19 s (bands at 98 k-points) to 44 s (bands at 320 k-points) on 16 vCPUs (AMD EPYC), summing to 5.4 min.", "BoltzTraP2, band interpolation and Boltzmann transport, 5 runs (10 atoms, 4 bands): from 5 s (40 irreducible k-points) to 15 s (1,470 irreducible k-points) on 4 vCPUs (Intel Xeon), summing to 37 s.", "Together these used 91 vCPU-minutes."]}}